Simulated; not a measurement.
{"formula": "Al2Si4O10(O2)", "space_group": "P-1", "property": "one free layer's structure and bands, and the energy to peel it off the crystal", "method": {"name": "r²SCAN+rVV10, with HSE06 for the gap that is marked so", "program": "dft", "known_error": "In our tests its exfoliation energies lay within the wide scatter of measurements for three crystals and 35% under the one measurement for a fourth, the gaps of 11 monolayers were on average a fifth narrower than tunnelling spectra give on a substrate (which itself narrows them), and the ionisation energies of three dichalcogenides were within 0.15 eV of the usual values on a substrate, so that with the narrow gaps their affinities came out 0.4 to 0.6 eV too large, while wide-gap BN's ionisation energy was 1.5 eV too small. Those tests were all without HSE06."}, "notes": ["The layer's values leave out spin–orbit coupling.", "The shortest contact between the crystal's layers is O–O.", "The layer was relaxed with about 14 Å of vacuum between its images, keeping its symmetry, and wasn't tested for distortions or unstable vibrations. Its cell is converged to about 0.3% by its stress, with any steps made between relaxations in fixed cells.", "The space group and the ground state are the bulk crystal's, as are the sizes of the errors in the later notes, though their warnings about the method hold for the layer too.", "The remaining notes are on the crystal's structure and ground state.", "The gap in r²SCAN+rVV10 is typically 20 to 30% too narrow, by our tests."], "values": {"exfoliation_energy_meV_per_Å2": 15.7, "exfoliation_energy_meV_per_atom": 21, "layer_band_gap_eV": 3.89, "layer_gap_is_direct": null, "layer_least_direct_gap_eV": 3.91, "layer_least_direct_gap_at": "Γ", "layer_band_gap_hse06_eV": 5.73, "layer_ionisation_energy_eV": 7.49, "layer_electron_affinity_eV": 3.6, "layer_magnetic_order": "none", "layer_thickness_between_outermost_nuclei_Å": 6.65, "layer_strain_when_freed_percent": {"least": -0.1, "greatest": 0.1}, "layer_spacing_in_the_crystal_Å": 9.12, "shortest_contact_between_layers_Å": 2.93}, "structure": {"free_layer": {"layer_group_in_its_standard_setting": "c2/m11", "cell": {"a": 5.218, "b": 5.218, "gamma": 119.92}, "columns": ["element", "x", "y", "height_Å"], "atoms": [["Al", 0.1856, 0.8144, 0.0], ["Al", 0.8144, 0.1856, 0.0], ["Si", 0.5203, 0.865, -2.712], ["Si", 0.865, 0.5203, -2.712], ["Si", 0.1349, 0.4797, 2.712], ["Si", 0.4797, 0.1349, 2.712], ["O", 0.1913, 0.7276, -3.326], ["O", 0.7276, 0.1913, -3.326], ["O", 0.6529, 0.6529, -3.06], ["O", 0.5013, 0.9027, -1.097], ["O", 0.9027, 0.5013, -1.097], ["O", 0.0821, 0.0821, -0.655], ["O", 0.9179, 0.9179, 0.655], ["O", 0.0973, 0.4986, 1.097], ["O", 0.4986, 0.0973, 1.097], ["O", 0.3472, 0.3472, 3.06], ["O", 0.2724, 0.8087, 3.326], ["O", 0.8087, 0.2724, 3.326]], "relaxed_in": "r²SCAN+rVV10"}, "bulk_crystal": {"cell": {"a": 5.214, "b": 5.222, "c": 9.274, "alpha": 85.96, "beta": 79.53, "gamma": 60.08}, "sites": [["Al", "2i", 0.1857, 0.1854, -0.0002], ["Si", "2i", 0.2394, 0.5065, 0.7033], ["Si", "2i", 0.4151, 0.1499, 0.2978], ["O", "2i", 0.0569, 0.9217, 0.072], ["O", "2i", 0.0624, 0.2839, 0.3643], ["O", "2i", 0.1394, 0.4959, 0.8802], ["O", "2i", 0.3937, 0.174, 0.6367], ["O", "2i", 0.4724, 0.6288, 0.6655], ["O", "2i", 0.4591, 0.1028, 0.1205]], "relaxed_in": "r²SCAN+rVV10", "starting_structure": "a calculated one from the Alexandria database"}}, "ground_state": {"method": "r²SCAN+rVV10", "program": "dft", "energy_above_hull_meV_per_atom": 82, "magnetic_order": "none"}, "notes_on_the_results": {"notes": ["The layer's gap comes out indirect, with its valence top at a point near K and its conduction bottom at Γ, but by under 0.1 eV, too little for the method to settle.", "In HSE06, by the DFT code, at the same positions and without spin–orbit coupling, the layer's gap is 5.73 eV, direct or nearly so. The crystal's gap in HSE06 is 5.71 eV."]}, "run_times": {"this_property": ["r²SCAN+rVV10 single point, 7 runs (18 atoms): from 3 s (75 k-points) to 8 s (25 k-points, cell with vacuum) on 16 vCPUs (AMD EPYC), summing to 37 s.", "r²SCAN+rVV10 single point (18 atoms, 25 k-points, cell with vacuum): 14 s on 4 vCPUs (AMD EPYC).", "r²SCAN+rVV10 relaxation in a fixed cell, 3 runs (18 atoms, 25 k-points, cell with vacuum): from 6 s to 8 s (both of those: 6 steps) on 16 vCPUs (AMD EPYC), summing to 22 s.", "r²SCAN+rVV10 single point with band energies, 2 runs (18 atoms, 25 k-points, cell with vacuum): 6 s (bands at 20 k-points) and 8 s (bands at 56 k-points) on 16 vCPUs (AMD EPYC).", "HSE06 single point with band energies, 2 runs (18 atoms, bands at 2 k-points): 11 s (32 k-points) and 19 s (12 k-points, cell with vacuum) on 16 vCPUs (AMD EPYC).", "Together these used 28 vCPU-minutes."]}}